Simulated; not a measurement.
{"formula": "CaIn2P2", "space_group": "R-3m", "property": "lattice thermal conductivity", "of": {"temperature_K": 300}, "method": {"name": "the phonons' Boltzmann equation with three-phonon, four-phonon and isotope scattering, and wave-like tunnelling between branches, on forces from r²SCAN+rVV10", "program": "The DFT code, phono3py 4.13 and FourPhonon 1.3, with our own scripts for the force constants", "known_error": "In our test of r²SCAN near 300 K on 44 crystals that are bonded in three dimensions, it lay typically 13% above single crystals' measured values and 50% above polycrystals', and one in ten was off by a factor of 2."}, "notes": ["The crystal is taken as perfectly ordered, and any mixing of its elements on one kind of site, as in a solid solution, would usually lower the conductivity, and greatly if their masses differ widely.", "The conductivity is a mean over directions, for the perfect lattice as it is at 0 K, whether or not that survives to this temperature.", "The force constants were fitted to the forces in 114 randomly displaced supercells, with Born charges found by perturbation theory with r²SCAN.", "The strongest bonds set the cubic forces' share, which says little of a loosely held atom.", "The carriers' medians are weighted by the heat that each mode carries, and that of the free path needn't be the product of the other two. These medians follow whichever modes still carry the heat, so more scattering can raise them.", "Branches are counted from the lowest at each wavevector.", "The phonons' mesh has 2,601 wavevectors, and a listed mode's share of the heat is that of all its equivalent wavevectors together. The modes nearest Γ also stand for the longer waves that the mesh misses, so their shares, and those of the lowest frequencies, depend on the mesh.", "Tunnelling between branches is in the conductivity, and is left out of the shares of the heat and of the medians.", "The grains' walls are taken to scatter every phonon. The values by axis within one grain include tunnelling.", "Wavevectors q are in the reciprocal axes of the conventional cell."], "caution": "Some of these results are doubtful; see the notes after them.", "structure": {"cell": {"a": 4.037, "c": 26.088}, "sites": [["Ca", "3a", 0, 0, 0], ["In", "6c", 0, 0, 0.4468], ["P", "6c", 0, 0, 0.265]], "relaxed_in": "r²SCAN+rVV10", "starting_structure": "a calculated one from the Alexandria database"}, "values": {"conductivity_W_per_m_K": 7.4, "conductivity_by_axis_W_per_m_K": {"a": 7.2, "b": 7.2, "c": 7.8}, "isotopically_pure_conductivity_W_per_m_K": 7.4, "conductivity_in_100_nm_grains_W_per_m_K": 3.8, "conductivity_by_axis_within_one_100_nm_grain_W_per_m_K": {"a": 4.1, "b": 4.1, "c": 3.3}, "frequency_below_which_heat_is_carried_in_100_nm_grains_cm-1": {"50%": 65, "90%": 185}, "percent_of_heat_by_the_lowest_three_branches_in_100_nm_grains": 64, "lattice_thermal_diffusivity_mm2_per_s": 4.7, "isochoric_heat_capacity_MJ_per_m3_K": 1.56, "heat_carriers": {"median_free_path_nm": 87, "median_speed_km_per_s": 2.5, "median_lifetime_ps": 31, "percent_of_heat_capacity_that_carries_half_the_heat": 0.78}, "frequency_below_which_heat_is_carried_cm-1": {"50%": 45, "90%": 113}, "percent_of_heat_by_frequency_cm-1": {"0 to 20": 10, "20 to 40": 36, "40 to 60": 20, "60 to 80": 15, "80 to 100": 7, "100 to 120": 3, "120 to 140": 1, "140 to 160": 2, "160 to 180": 1, "180 to 200": 2, "over 200": 4}, "percent_of_heat_by_branch": {"1": 35, "2": 22, "3": 22, "4": 4, "5": 7, "6": 1, "7 to 15": 8}, "modes_that_carry_the_most_heat": [{"branch": 3, "at": "q = (0, 1/17, 1/3)", "equivalent_wavevectors": 6, "frequency_cm-1": 33, "speed_km_per_s": 4.5, "lifetime_ps": 130, "percent_of_heat": 4.6}, {"branch": 2, "at": "q = (1/17, 0, 1/3)", "equivalent_wavevectors": 6, "frequency_cm-1": 20, "speed_km_per_s": 3.0, "lifetime_ps": 260, "percent_of_heat": 4.0}, {"branch": 3, "at": "q = (0, 0, 1/3)", "equivalent_wavevectors": 2, "frequency_cm-1": 22, "speed_km_per_s": 5.1, "lifetime_ps": 250, "percent_of_heat": 3.4}, {"branch": 3, "at": "q = (1/17, 0, 0)", "equivalent_wavevectors": 6, "frequency_cm-1": 29, "speed_km_per_s": 5.2, "lifetime_ps": 59, "percent_of_heat": 3.3}, {"branch": 1, "at": "q = (1/17, 0, 0)", "equivalent_wavevectors": 6, "frequency_cm-1": 15, "speed_km_per_s": 2.8, "lifetime_ps": 170, "percent_of_heat": 2.7}, {"branch": 1, "at": "q = (1/17, 0, 1/3)", "equivalent_wavevectors": 6, "frequency_cm-1": 19, "speed_km_per_s": 2.6, "lifetime_ps": 230, "percent_of_heat": 2.6}, {"branch": 2, "at": "q = (1/17, 0, 0)", "equivalent_wavevectors": 6, "frequency_cm-1": 18, "speed_km_per_s": 3.2, "lifetime_ps": 87, "percent_of_heat": 1.8}, {"branch": 1, "at": "q = (1/17, 1/17, 1/3)", "equivalent_wavevectors": 12, "frequency_cm-1": 28, "speed_km_per_s": 2.8, "lifetime_ps": 82, "percent_of_heat": 1.8}], "heat_capacity_weighted_anharmonic_linewidth_percent_of_frequency": 1.5, "cubic_forces_at_classical_thermal_displacements_percent_of_harmonic": 20, "four_phonon_percent_of_heat_carrying_phonons_scattering": 5, "tunnelling_percent_of_conductivity": 1}, "ground_state": {"method": "r²SCAN+rVV10", "program": "dft", "energy_above_hull_meV_per_atom": 0, "magnetic_order": "none"}, "notes_on_the_results": {"notes": ["The conductivity would be 6% higher without four-phonon scattering, and 1% lower in the relaxation-time approximation.", "Our own correction for the longest sound waves, which phono3py's mesh samples poorly, gives 11% of the conductivity.", "By the fitted force constants, the lowest optical mode at Γ is 66 cm⁻¹, moving the atoms mostly perpendicular to c, with 89% of its kinetic energy on In and 11% on P; and the lowest mode of the waves that double the cell, at q = (0, 0, 3/2), is 40 cm⁻¹, moving the atoms mostly perpendicular to c, with 71% of its kinetic energy on In, 16% on P and 12% on Ca. Under 40 cm⁻¹ the fit can be off by tens of cm⁻¹, and can hide a weak instability. A mode can be low because its atoms are heavy, so these shares needn't show which atom is held most loosely.", "A separate calculation of its harmonic spectrum, by frozen waves, found no imaginary mode at its own wavevectors.", "The remaining notes are on the crystal's structure and ground state.", "At its size, the gap in r²SCAN+rVV10 is typically 20 to 40% too narrow, by our tests, and can be under half the real one."]}, "run_times": {"this_property": ["Drawing of randomly displaced supercells: 1 s on 4 vCPUs (AMD EPYC).", "r²SCAN+rVV10 single point, 104 runs: from 8 s (20 atoms, 2×2×2 k-mesh) to 22 s (30 atoms, 8 k-points) on 4 vCPUs (AMD EPYC), summing to 27 min.", "r²SCAN+rVV10 single point, 14 runs (30 atoms): from 7 s (12 k-points) to 21 s (36 k-points) on 16 vCPUs (AMD EPYC), summing to 2.5 min.", "r²SCAN DFPT permittivity and Born charges with their ground state (5 atoms, 242 k-points, 512-point k-mesh for the density and further k-points of its own for the field's response): 27 s on 16 vCPUs (AMD EPYC).", "phono3py and FourPhonon, phonon Boltzmann transport with three-phonon scattering and randomly sampled four-phonon processes, after a fit of force constants to given forces (5 atoms, 2,601 three-phonon q-points): 2.6 min on 16 vCPUs (AMD EPYC).", "Together these used 3.3 vCPU-hours."]}}